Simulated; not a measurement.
{"formula": "Sr6FeTi3O14", "space_group": "P4mm", "property": "orbital make-up of the electronic states", "method": {"name": "r²SCAN+U (U = 2.5 eV on Fe and 1.4 eV on Ti), with Löwdin's projections of the states", "program": "our DFT code", "known_error": "In our tests on eleven compounds of Cr to Ni, VASP's U, which acts on other orbitals than our DFT code's, gave the d states 1 to 9 points more of the valence edge, in one made the lowest empty state another band's, and moved the d states' centre up by up to 0.4 eV and the anion's p down by up to 0.6 in the five where those were compared, while another choice of orbitals often changes a share by 10 to 60% of itself."}, "notes": ["Our DFT code projects the states on free atoms' orbitals, made orthogonal by Löwdin's method, and our own script averages over energy, so counts and shares are approximate.", "A shell's centre is the mean energy of the middle 80% of its filled states, over all its element's atoms, and its marks are the means around their 10% and 90% points. Its count includes its share of the bonds, so a formally empty shell has one too.", "What a shell has below the lowest energy that is counted, as in the 2s bands of N, O and F, is left out, so its count can be short.", "Energies are from the Fermi level, and states are counted down to −12 eV. A shell may have gaps between its marks, so its centre is a mean and needn't be a level. Weight in a distant band can pull a mark far out, and the centre too.", "The U lowers the filled states of the shell that it acts on and raises the empty ones, so these figures depend on its size.", "Densities of states are of both spins, and are converged to about 5%, except beside narrow peaks and in dips. Those at the Fermi level are averaged over about 0.1 eV, so beside a steep edge they take in its tail.", "The rest of the states lies in shells that aren't named, such as most elements' outer s, or in no orbital, as between the atoms. Most metals' empty p shells aren't projected on, so their neighbours' counts and shares take in part of that weight.", "The empty d shell of Sr is projected on for the shares, and not for the counts.", "The d shell of Sr is wide enough to take in part of the neighbours' states, so its weight at the Fermi level can be too high.", "The remaining notes are on the crystal's structure and ground state.", "r²SCAN+U can choose the wrong magnetic order, or give one to a crystal that really has none."], "caution": "The crystal's structure or ground state is in some doubt; see the notes after the results.", "values": {"filled_shells": {"Fe 3d": {"electrons_per_atom": 5.6, "centre_eV": -6.27, "lower_mark_eV": -7.5, "upper_mark_eV": -2.7}, "Ti 3d": {"electrons_per_atom": 1.9, "centre_eV": -3.97, "lower_mark_eV": -5.1, "upper_mark_eV": -2.4}, "O 2p": {"electrons_per_atom": 5.1, "centre_eV": -2.8, "lower_mark_eV": -4.7, "upper_mark_eV": -1.3}}, "states_at_the_fermi_level_per_eV_per_atom": 0.028, "mean_states_per_eV_per_atom_in_ranges_from_the_fermi_level": {"−1.5 to 0 eV": 0.34, "−0.3 to 0 eV": 0.026, "0 to 0.3 eV": 0.033, "0 to 1.5 eV": 0.038}, "shares_at_the_fermi_level_percent": {"O 2p": 72, "Fe 3d": 21, "Sr 4d": 2, "Ti 3d": 1, "the rest": 5}, "states_at_the_fermi_level_per_eV_per_atom_of_its_element": {"Sr 4d": 0.002, "Fe 3d": 0.14, "Ti 3d": 0.002, "O 2p": 0.035}}, "structure": {"cell": {"a": 3.899, "c": 20.251}, "sites": [["Sr", "1a", 0, 0, 0], ["Sr", "1a", 0, 0, 0.1857], ["Sr", "1a", 0, 0, 0.3716], ["Sr", "1b", 0.5, 0.5, 0.5039], ["Sr", "1b", 0.5, 0.5, 0.6816], ["Sr", "1b", 0.5, 0.5, 0.8681], ["Fe", "1a", 0, 0, 0.588], ["Ti", "1a", 0, 0, 0.781], ["Ti", "1b", 0.5, 0.5, 0.0876], ["Ti", "1b", 0.5, 0.5, 0.284], ["O", "1a", 0, 0, 0.4934], ["O", "1a", 0, 0, 0.6827], ["O", "1a", 0, 0, 0.8773], ["O", "1b", 0.5, 0.5, 0.1856], ["O", "1b", 0.5, 0.5, 0.3803], ["O", "1b", 0.5, 0.5, 0.9908], ["O", "2c", 0.5, 0, 0.0888], ["O", "2c", 0.5, 0, 0.2825], ["O", "2c", 0.5, 0, 0.5891], ["O", "2c", 0.5, 0, 0.7798]], "relaxed_in": "r²SCAN+U (U = 2.5 eV on Fe and 1.4 eV on Ti)", "starting_structure": "a calculated one from the Materials Project"}, "ground_state": {"method": "r²SCAN+U", "program": "our DFT code", "energy_above_hull_meV_per_atom": 3, "magnetic_order": "ferromagnetic", "kind_of_order_is_decided_in_this_method": false}, "notes_on_the_results": {"notes": ["Within 1.5 eV of the Fermi level the density of states, per eV and atom and averaged over about 0.1 eV, is highest (1.16) at the lower end of that range. Within 1.5 eV of the Fermi level it is lowest (0.021) at +1.10 eV.", "The remaining notes are on the crystal's structure and ground state.", "The magnetic order is undecided, since the lowest states are too close to rank with confidence.", "The Fe ions lie on a symmetry axis and, by a rough count from the net moment, may have their d level partly filled, and no run started from a Jahn–Teller distortion that alternates from ion to ion. So r²SCAN+U could have missed a gap that needs such a distortion, or an order of the orbitals or charges.", "The electrons with a U may settle in several states, and this is the lowest that a search found in this cell.", "The crystal comes out as a metal with its U, which suits insulators: a U favours moments, and an order of charges or orbitals that would open a gap can be missed."]}, "run_times": {"this_property": ["Our DFT code, r²SCAN+U single point with density of states, 2 runs (24 atoms, 243 k-points, 1,156-point k-mesh for the density of states, spin-polarised): 3.0 to 5.0 min each on 16 vCPUs (AMD EPYC).", "Of these, the runs added for the analysis of the shells (methods run: r²SCAN+U) used 81 vCPU-minutes.", "Of these, the runs added for the analysis of the Fermi level (methods run: r²SCAN+U) used 47 vCPU-minutes.", "A calculation may also rest on runs that weren't added for it."]}}